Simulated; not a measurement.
{"formula": "KCo(HCO2)3", "space_group": "C2/c", "property": "magnetic ordering temperature, exchange couplings and magnons", "method": {"name": "r²SCAN+U (U = 2.3 eV on Co) fit to collinear orders' energies, with a classical Monte Carlo", "program": "The DFT code and UppASD 6.0.2", "known_error": "On oxides and fluorides with a U it was mostly too low, and came within a quarter of the measured ordering temperature for 7 of 9 in our first test but only 1 of 11 in a second, where it gave 0.1 to 2 times the measured one, and it was far too high for a ferromagnetic iodide."}, "notes": ["These values belong to the calculated collinear order, which may well not be the real one, and another order would have others.", "The couplings are from the energies of collinear orders, with the relaxed crystal held. 16 runs were made, in cells of up to 56 atoms. The k-meshes have 16 to 30 points.", "The model leaves out anisotropy, which can hold a collinear order against a small gain.", "The Curie–Weiss temperature is much rougher than an ordering temperature, and can have the wrong sign where couplings compete.", "A coupling's neighbours are the number of such pairs that an atom of its first site has, on average.", "With the same couplings, quantum spins S would have mean-field and Curie–Weiss temperatures (S + 1)/S times as large as these classical ones.", "With a U the couplings and magnons may still be too strong. Classical spins order too low, which can hide that in the temperature.", "The remaining notes are on the crystal's structure and ground state.", "In our tests on oxides, the gap in r²SCAN with a U missed measured ones by 0.5 eV on average, and was about as often too wide as too narrow.", "r²SCAN+U can choose the wrong magnetic order, or give one to a crystal that really has none."], "caution": "Some of these results are doubtful; see the notes after them.", "values": {"curie_temperature_K": null, "mean_field_temperature_K": null, "curie_weiss_temperature_K": 1.5, "model_keeps_the_order": false, "magnon_bandwidth_meV": null, "mean_spins_with_what_they_induce_μB": {"Co": 3.0}, "chief_couplings": [{"pair": "Co–Co", "distance_Å": 5.64, "neighbours": 4, "J_meV": 0.15}, {"pair": "Co–Co", "distance_Å": 6.13, "neighbours": 2, "J_meV": -0.1}, {"pair": "Co–Co", "distance_Å": 6.59, "neighbours": 2, "J_meV": -0.01}]}, "structure": {"cell": {"a": 10.752, "b": 8.982, "c": 6.819, "beta": 94.53}, "sites": [["K", "4e", 0, 0.1019, 0.25], ["Co", "4c", 0.25, 0.25, 0], ["H", "4e", 0, 0.6206, 0.25], ["H", "8f", 0.1179, 0.4492, 0.4789], ["C", "4e", 0, 0.7434, 0.25], ["C", "8f", 0.1794, 0.4442, 0.3567], ["O", "8f", 0.07, 0.1912, 0.8785], ["O", "8f", 0.1653, 0.3336, 0.2451], ["O", "8f", 0.2452, 0.9503, 0.6585]], "relaxed_in": "r²SCAN+U (U = 2.3 eV on Co)", "starting_structure": "a measured one from the Crystallography Open Database"}, "ground_state": {"method": "r²SCAN+U", "program": "dft", "energy_above_hull_meV_per_atom": 117, "magnetic_order": "ferromagnetic", "kind_of_order_is_decided_in_this_method": false}, "notes_on_the_results": {"notes": ["They are fitted to E = −Σ J e·e over pairs of unit vectors, so a positive J favours parallel spins. There are 7 couplings, out to 9.0 Å, which take in those of longer bonds. Of the couplings, 4 are too small to tell from none, and taken as none. The fit misses the energies by 0.00 meV per spin, where those energies span 0.80 meV per spin. One of the orders lies 0.20 meV per spin below the calculated order.", "All of one atom's couplings add up to: Co +0.38 meV.", "Cooled in UppASD, the model ends in another collinear order, 0.21 meV per spin below this order. That gain is 52.0% of the cooled state's energy. In that state the Co–Co pairs at 6.13 Å that are parallel in this order have a mean cosine of −1.00, and the Co–Co pairs at 6.59 Å that are parallel in this order have a mean cosine of −1.00.", "In a classical Monte Carlo (UppASD) the cooled state orders at 2.2 K, against 3.1 K in mean field. Since that state isn't the collinear order that was calculated, neither of its temperatures is given as a value.", "The remaining notes are on the crystal's structure and ground state.", "The lowest calculated mixture of competing phases rests on the fitted energy of Co, with which that metal's compounds are usually off by 0.1 eV for each of its atoms, and seldom by over 0.3. Alloys and other metal-rich compounds of Co are left out in r²SCAN+U, and one of them might lower the mixture.", "The magnetic order is undecided, since the lowest states are too close to rank with confidence.", "The gap depends on the order: in r²SCAN+U and on the same k-points, another state, with opposed spins and no net moment, has a gap that is 0.14 eV wider."]}, "run_times": {"this_property": ["r²SCAN+U single point, 16 runs (spin-polarised): from 11 s (28 atoms, 30 k-points) to 29 s (56 atoms, 16 k-points) on 16 vCPUs (AMD EPYC), summing to 4.9 min.", "UppASD, classical Heisenberg Monte Carlo temperature scan with the model's ground state (2 spins and 8 couplings per cell, supercells of some thousands of spins): 37 s on 16 vCPUs (AMD EPYC).", "Together these used 88 vCPU-minutes."]}}